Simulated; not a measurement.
{"formula": "Pb2UTeO8", "space_group": "P2_1/c", "property": "infrared spectrum", "method": {"name": "r²SCAN, from the harmonic vibrations at Γ and the Born charges", "program": "dft", "known_error": "In our tests of r²SCAN on 200 measured infrared and Raman lines of 41 crystals, half of the frequencies were within 1.6% and nine in ten within 7%, soft ones worst, but no intensity was compared with a measurement."}, "notes": ["By symmetry, the optical modes are 15Ag + 15Bg, seen in Raman spectra alone; and 20Au + 19Bu, seen in infrared spectra alone.", "Only a few kinds of bond are examined in naming a mode's motion, so it may also stretch others.", "The lines are at their harmonic, transverse frequencies. Stability away from Γ wasn't calculated. Intensities are areas, averaged over directions and for a mole of the formula as it's written. A relative one has the largest as 100, and is null where symmetry forbids the line. Brackets give the direction of the field that is absorbed. Only the main shares of the kinetic energy are given.", "In our test on UO₂F₂, two programs' U–O stretches differed by 5 to 7%.", "The values leave out spin–orbit coupling.", "The remaining notes are on the crystal's structure and ground state.", "Where empty 5f levels set the gap, that in r²SCAN can be far narrower than a hybrid functional's, and we haven't tested it against measurement.", "With spin–orbit coupling a gap in r²SCAN is usually too narrow, so it needn't be nearer the real one than the gap without."], "values": {"infrared_active_lines": 39, "strongest_line_cm-1": 730, "its_intensity_km_per_mol": 1958, "total_intensity_km_per_mol": 11560, "highest_polar_longitudinal_frequency_cm-1": 825, "lines": [{"frequency_cm-1": 44, "symmetry": "Au (∥ b)", "relative_intensity": 0, "raman_active": false, "kinetic_energy": "Pb 82%"}, {"frequency_cm-1": 51, "symmetry": "Au (∥ b)", "relative_intensity": 1, "raman_active": false, "kinetic_energy": "Pb 55%, Te 17%, U 16%"}, {"frequency_cm-1": 54, "symmetry": "Bu (⊥ b)", "relative_intensity": 1, "raman_active": false, "kinetic_energy": "Pb 53%, U 22%"}, {"frequency_cm-1": 54, "symmetry": "Ag", "relative_intensity": null, "raman_active": true, "kinetic_energy": "Pb 100%"}, {"frequency_cm-1": 64, "symmetry": "Ag", "relative_intensity": null, "raman_active": true, "kinetic_energy": "Pb 99%"}, {"frequency_cm-1": 67, "symmetry": "Bg", "relative_intensity": null, "raman_active": true, "kinetic_energy": "Pb 94%"}, {"frequency_cm-1": 71, "symmetry": "Au (∥ b)", "relative_intensity": 2, "raman_active": false, "kinetic_energy": "Pb 65%, U 18%"}, {"frequency_cm-1": 73, "symmetry": "Bu (⊥ b)", "relative_intensity": 6, "raman_active": false, "kinetic_energy": "Pb 60%, U 18%"}, {"frequency_cm-1": 73, "symmetry": "Bg", "relative_intensity": null, "raman_active": true, "kinetic_energy": "Pb 78%, O 22%"}, {"frequency_cm-1": 85, "symmetry": "Au (∥ b)", "relative_intensity": 0, "raman_active": false, "kinetic_energy": "U 59%, Pb 18%, O 17%"}, {"frequency_cm-1": 89, "symmetry": "Ag", "relative_intensity": null, "raman_active": true, "kinetic_energy": "Pb 99%"}, {"frequency_cm-1": 92, "symmetry": "Bu (⊥ b)", "relative_intensity": 1, "raman_active": false, "kinetic_energy": "U 46%, Pb 35%"}, {"frequency_cm-1": 94, "symmetry": "Bu (⊥ b)", "relative_intensity": 11, "raman_active": false, "kinetic_energy": "Pb 41%, U 41%"}, {"frequency_cm-1": 95, "symmetry": "Au (∥ b)", "relative_intensity": 0, "raman_active": false, "kinetic_energy": "U 66%"}, {"frequency_cm-1": 101, "symmetry": "Bg", "relative_intensity": null, "raman_active": true, "kinetic_energy": "O 74%, Pb 26%"}, {"frequency_cm-1": 109, "symmetry": "Bg", "relative_intensity": null, "raman_active": true, "kinetic_energy": "Pb 98%"}, {"frequency_cm-1": 134, "symmetry": "Au (∥ b)", "relative_intensity": 0, "raman_active": false, "kinetic_energy": "Te 40%, O 40%, Pb 16%"}, {"frequency_cm-1": 134, "symmetry": "Bu (⊥ b)", "relative_intensity": 20, "raman_active": false, "kinetic_energy": "O 38%, Te 36%, U 15%"}, {"frequency_cm-1": 171, "symmetry": "Bu (⊥ b)", "relative_intensity": 5, "raman_active": false, "kinetic_energy": "U 35%, O 33%, Te 30%"}, {"frequency_cm-1": 172, "symmetry": "Au (∥ b)", "relative_intensity": 4, "raman_active": false, "kinetic_energy": "U 36%, O 34%, Te 30%"}, {"frequency_cm-1": 173, "symmetry": "Ag", "relative_intensity": null, "raman_active": true, "kinetic_energy": "O 100%"}, {"frequency_cm-1": 196, "symmetry": "Bg", "relative_intensity": null, "raman_active": true, "kinetic_energy": "O 99%"}, {"frequency_cm-1": 202, "symmetry": "Ag", "relative_intensity": null, "raman_active": true, "kinetic_energy": "O 100%"}, {"frequency_cm-1": 202, "symmetry": "Au (∥ b)", "relative_intensity": 9, "raman_active": false, "kinetic_energy": "Te 37%, O 37%, U 21%"}, {"frequency_cm-1": 206, "symmetry": "Bu (⊥ b)", "relative_intensity": 3, "raman_active": false, "kinetic_energy": "O 39%, Te 36%, U 21%"}, {"frequency_cm-1": 223, "symmetry": "Ag", "relative_intensity": null, "raman_active": true, "kinetic_energy": "O 100%"}, {"frequency_cm-1": 232, "symmetry": "Au (∥ b)", "relative_intensity": 9, "raman_active": false, "kinetic_energy": "O 92%"}, {"frequency_cm-1": 237, "symmetry": "Bu (⊥ b)", "relative_intensity": 30, "raman_active": false, "kinetic_energy": "O 83%, U 17%"}, {"frequency_cm-1": 245, "symmetry": "Au (∥ b)", "relative_intensity": 10, "raman_active": false, "kinetic_energy": "O 87%"}, {"frequency_cm-1": 248, "symmetry": "Bg", "relative_intensity": null, "raman_active": true, "kinetic_energy": "O 99%"}, {"frequency_cm-1": 252, "symmetry": "Bu (⊥ b)", "relative_intensity": 5, "raman_active": false, "kinetic_energy": "O 89%"}, {"frequency_cm-1": 252, "symmetry": "Ag", "relative_intensity": null, "raman_active": true, "kinetic_energy": "O 100%"}, {"frequency_cm-1": 262, "symmetry": "Au (∥ b)", "relative_intensity": 29, "raman_active": false, "kinetic_energy": "O 88%"}, {"frequency_cm-1": 262, "symmetry": "Bg", "relative_intensity": null, "raman_active": true, "kinetic_energy": "O 99%"}, {"frequency_cm-1": 265, "symmetry": "Bg", "relative_intensity": null, "raman_active": true, "kinetic_energy": "O 100%"}, {"frequency_cm-1": 265, "symmetry": "Ag", "relative_intensity": null, "raman_active": true, "kinetic_energy": "O 100%"}, {"frequency_cm-1": 266, "symmetry": "Bu (⊥ b)", "relative_intensity": 4, "raman_active": false, "kinetic_energy": "O 92%"}, {"frequency_cm-1": 282, "symmetry": "Bu (⊥ b)", "relative_intensity": 7, "raman_active": false, "kinetic_energy": "O 81%, Te 18%"}, {"frequency_cm-1": 286, "symmetry": "Au (∥ b)", "relative_intensity": 0, "raman_active": false, "kinetic_energy": "O 81%"}, {"frequency_cm-1": 331, "symmetry": "Ag", "relative_intensity": null, "raman_active": true, "kinetic_energy": "O 100%"}, {"frequency_cm-1": 335, "symmetry": "Au (∥ b)", "relative_intensity": 18, "raman_active": false, "kinetic_energy": "O 95%"}, {"frequency_cm-1": 338, "symmetry": "Bu (⊥ b)", "relative_intensity": 3, "raman_active": false, "kinetic_energy": "O 96%"}, {"frequency_cm-1": 370, "symmetry": "Bu (⊥ b)", "relative_intensity": 43, "raman_active": false, "kinetic_energy": "O 69%, Te 26%"}, {"frequency_cm-1": 370, "symmetry": "Bg", "relative_intensity": null, "raman_active": true, "kinetic_energy": "O 100%"}, {"frequency_cm-1": 373, "symmetry": "Au (∥ b)", "relative_intensity": 11, "raman_active": false, "kinetic_energy": "O 71%, Te 25%"}, {"frequency_cm-1": 387, "symmetry": "Bu (⊥ b)", "relative_intensity": 46, "raman_active": false, "kinetic_energy": "O 66%, Te 31%"}, {"frequency_cm-1": 387, "symmetry": "Au (∥ b)", "relative_intensity": 6, "raman_active": false, "kinetic_energy": "O 68%, Te 30%"}, {"frequency_cm-1": 416, "symmetry": "Ag", "relative_intensity": null, "raman_active": true, "kinetic_energy": "O 100%"}, {"frequency_cm-1": 419, "symmetry": "Bg", "relative_intensity": null, "raman_active": true, "kinetic_energy": "O 100%"}, {"frequency_cm-1": 434, "symmetry": "Ag", "relative_intensity": null, "raman_active": true, "kinetic_energy": "O 100%"}, {"frequency_cm-1": 435, "symmetry": "Bg", "relative_intensity": null, "raman_active": true, "kinetic_energy": "O 100%"}, {"frequency_cm-1": 439, "symmetry": "Au (∥ b)", "relative_intensity": 12, "raman_active": false, "kinetic_energy": "O 78%, Te 18%"}, {"frequency_cm-1": 443, "symmetry": "Bu (⊥ b)", "relative_intensity": 17, "raman_active": false, "kinetic_energy": "O 79%, Te 17%"}, {"frequency_cm-1": 511, "symmetry": "Ag", "relative_intensity": null, "raman_active": true, "kinetic_energy": "O 100%", "motion": "stretches Te–O"}, {"frequency_cm-1": 552, "symmetry": "Bg", "relative_intensity": null, "raman_active": true, "kinetic_energy": "O 100%", "motion": "stretches Te–O"}, {"frequency_cm-1": 574, "symmetry": "Au (∥ b)", "relative_intensity": 28, "raman_active": false, "kinetic_energy": "O 93%", "motion": "stretches Te–O"}, {"frequency_cm-1": 575, "symmetry": "Ag", "relative_intensity": null, "raman_active": true, "kinetic_energy": "O 100%", "motion": "stretches Te–O"}, {"frequency_cm-1": 576, "symmetry": "Bg", "relative_intensity": null, "raman_active": true, "kinetic_energy": "O 100%"}, {"frequency_cm-1": 577, "symmetry": "Bu (⊥ b)", "relative_intensity": 4, "raman_active": false, "kinetic_energy": "O 94%", "motion": "stretches Te–O"}, {"frequency_cm-1": 582, "symmetry": "Bu (⊥ b)", "relative_intensity": 64, "raman_active": false, "kinetic_energy": "O 95%", "motion": "stretches Te–O"}, {"frequency_cm-1": 585, "symmetry": "Au (∥ b)", "relative_intensity": 41, "raman_active": false, "kinetic_energy": "O 96%", "motion": "stretches Te–O"}, {"frequency_cm-1": 627, "symmetry": "Au (∥ b)", "relative_intensity": 1, "raman_active": false, "kinetic_energy": "O 89%", "motion": "stretches Te–O"}, {"frequency_cm-1": 628, "symmetry": "Bu (⊥ b)", "relative_intensity": 22, "raman_active": false, "kinetic_energy": "O 90%", "motion": "stretches Te–O"}, {"frequency_cm-1": 692, "symmetry": "Ag", "relative_intensity": null, "raman_active": true, "kinetic_energy": "O 100%", "motion": "stretches Te–O"}, {"frequency_cm-1": 706, "symmetry": "Bg", "relative_intensity": null, "raman_active": true, "kinetic_energy": "O 100%", "motion": "stretches Te–O"}, {"frequency_cm-1": 730, "symmetry": "Bu (⊥ b)", "relative_intensity": 100, "raman_active": false, "kinetic_energy": "O 86%", "motion": "stretches U–O"}, {"frequency_cm-1": 758, "symmetry": "Au (∥ b)", "relative_intensity": 14, "raman_active": false, "kinetic_energy": "O 87%", "motion": "stretches U–O"}, {"frequency_cm-1": 779, "symmetry": "Bg", "relative_intensity": null, "raman_active": true, "kinetic_energy": "O 100%", "motion": "stretches U–O and Te–O"}, {"frequency_cm-1": 782, "symmetry": "Ag", "relative_intensity": null, "raman_active": true, "kinetic_energy": "O 100%", "motion": "stretches U–O and Te–O"}]}, "structure": {"cell": {"a": 5.769, "b": 7.809, "c": 7.965, "beta": 90.81}, "sites": [["Pb", "4e", 0.4951, 0.1657, 0.6856], ["U", "2a", 0, 0, 0], ["Te", "2c", 0, 0, 0.5], ["O", "4e", 0.1097, 0.0274, 0.7317], ["O", "4e", 0.1296, 0.7304, 0.9961], ["O", "4e", 0.2949, 0.0662, 0.0659], ["O", "4e", 0.297, 0.0826, 0.4344]], "relaxed_in": "r²SCAN", "starting_structure": "a measured one from the Crystallography Open Database"}, "ground_state": {"method": "r²SCAN", "program": "dft", "energy_above_hull_meV_per_atom": 0, "magnetic_order": "none"}, "notes_on_the_results": {"notes": ["The Born charges, as means over directions and each element's atoms, are 3.41 for Pb, 6.13 for U, 5.82 for Te and −2.35 for O. A line's dipole needn't follow from the mean Born charges, since their principal values run from 2.82 to 4.20 for Pb and from −4.09 to −0.83 for O."]}, "run_times": {"this_property": ["r²SCAN DFPT Γ-point phonons, permittivity and Born charges with their ground state (24 atoms, 48 k-points, 192-point k-mesh for the field's response in a reduced basis): 4.1 min on one H100 GPU."]}}